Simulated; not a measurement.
{"formula": "Ba4Ti3O10", "space_group": "I4/mmm", "property": "electric field gradients and quadrupole couplings", "method": {"name": "r²SCAN", "program": "dft", "known_error": "In our tests on 74 crystals, 83 quadrupole couplings of various elements lay typically 10% from the measured ones, and within 25% four times in five, though small ones can be far off."}, "notes": ["The gradients are for atoms at rest. Vzz is the tensor's principal value of largest size. A coupling is the size of eQVzz/h, for the isotope's tabulated quadrupole moment Q (Stone, IAEA, INDC(NDS)-0833, 2021). A site's number counts its element's sites in the structure's order.", "The remaining notes are on the crystal's structure and ground state.", "The gap in r²SCAN is typically 20 to 30% too narrow, by our tests."], "values": {"sites": {"Ba1": {"Vzz_1e21_V_per_m2": -1.27, "asymmetry": 0.0, "isotope": "137Ba", "quadrupole_coupling_size_MHz": 7.23, "highest_NQR_line_MHz": 3.62}, "Ba2": {"Vzz_1e21_V_per_m2": 1.4, "asymmetry": 0.0, "isotope": "137Ba", "quadrupole_coupling_size_MHz": 8.01, "highest_NQR_line_MHz": 4.01}, "Ti1": {"Vzz_1e21_V_per_m2": -0.89, "asymmetry": 0.0, "Vzz_axis": "along c (towards a neighbouring O)", "isotope": "49Ti", "quadrupole_coupling_size_MHz": 5.31, "highest_NQR_line_MHz": 1.14}, "Ti2": {"Vzz_1e21_V_per_m2": -2.0, "asymmetry": 0.0, "Vzz_axis": "along c (towards a neighbouring O)", "isotope": "49Ti", "quadrupole_coupling_size_MHz": 12.0, "highest_NQR_line_MHz": 2.57}, "O1": {"Vzz_1e21_V_per_m2": 2.92, "asymmetry": 0.16, "isotope": "17O", "quadrupole_coupling_size_MHz": 1.81, "highest_NQR_line_MHz": 0.54}, "O2": {"Vzz_1e21_V_per_m2": 2.51, "asymmetry": 0.0, "isotope": "17O", "quadrupole_coupling_size_MHz": 1.55, "highest_NQR_line_MHz": 0.466}, "O3": {"Vzz_1e21_V_per_m2": 0.57, "asymmetry": 0.0, "isotope": "17O", "quadrupole_coupling_size_MHz": 0.355, "highest_NQR_line_MHz": 0.107}, "O4": {"Vzz_1e21_V_per_m2": 2.67, "asymmetry": 0.37, "isotope": "17O", "quadrupole_coupling_size_MHz": 1.65, "highest_NQR_line_MHz": 0.484}}}, "structure": {"cell": {"a": 4.002, "c": 29.332}, "sites": [["Ba", "4e", 0, 0, 0.2987], ["Ba", "4e", 0, 0, 0.4325], ["Ti", "2a", 0, 0, 0], ["Ti", "4e", 0, 0, 0.1373], ["O", "4c", 0, 0.5, 0], ["O", "4e", 0, 0, 0.0679], ["O", "4e", 0, 0, 0.2033], ["O", "8g", 0, 0.5, 0.1369]], "relaxed_in": "r²SCAN", "starting_structure": "a guess, made by putting other elements into another crystal's structure, and relaxing or resizing it with learned potentials"}, "ground_state": {"method": "r²SCAN", "program": "dft", "energy_above_hull_meV_per_atom": 7, "magnetic_order": "none"}, "run_times": {"this_property": ["r²SCAN single point with electric field gradients (17 atoms, 243 k-points): 11 s on 4 vCPUs (AMD EPYC)."]}}